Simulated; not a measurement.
{"formula": "AgCu3O2", "space_group": "R-3m", "property": "elastic stiffness", "method": {"name": "r²SCAN, from the stresses under strains of about 1% with the atoms relaxed, at 0 K", "program": "dft", "known_error": "In our tests of r²SCAN on semiconductors and insulators without moments, the bulk modulus was typically 6% from the measured one (167 crystals), and the shear modulus 4%, mostly too high (57)."}, "notes": ["The constants are the independent ones, in Voigt's notation, with x along a and y in the plane of a and b.", "The first three moduli are a polycrystal's, as Hill's means of Reuss's and Voigt's bounds, and they give the sound speeds and the Debye temperature. The hydrostatic bulk modulus is a single crystal's, in the limit of zero pressure. The minimum conductivity is Cahill's estimate of what vibrations alone would carry in the same solid fully disordered, at high temperature, and isn't the crystal's.", "An elastically stable crystal can still have unstable vibrations.", "The remaining notes are on the crystal's structure and ground state.", "r²SCAN binds monovalent Cu in oxides too weakly against divalent Cu and the metal, by about 0.1 eV for each Cu atom in our test against measurement. So it makes Cu₂O unstable against CuO and Cu, though the real one is stable.", "r²SCAN puts Cu's and Ag's filled d levels too high, so such a compound's gap is typically 0.8 to 1.5 eV too narrow, and can close."], "caution": "The crystal's structure or ground state is in some doubt; see the notes after the results.", "values": {"bulk_modulus_GPa": 84.5, "shear_modulus_GPa": 9.4, "young_modulus_GPa": 27.2, "poisson_ratio": 0.45, "elastically_stable": true, "elastic_constants_GPa": {"C11": 103, "C12": 69.4, "C13": 79.3, "C33": 98.8, "C44": 5.5, "C14": -2.1}, "density_g_per_cm3": 6.48, "hydrostatic_bulk_modulus_GPa": 84.5, "bulk_modulus_bounds_GPa": [84.5, 84.5], "shear_modulus_bounds_GPa": [8.1, 10.7], "universal_anisotropy_index": 1.7, "bulk_over_shear_modulus": 9.0, "young_moduli_along_x_y_z_GPa": [37.6, 37.6, 25.9], "linear_compressibilities_along_x_y_z_per_TPa": [4.36, 4.36, 3.13], "longitudinal_sound_speed_km_per_s": 3.87, "transverse_sound_speed_km_per_s": 1.2, "mean_sound_speed_km_per_s": 1.37, "debye_temperature_K": 169, "minimum_lattice_thermal_conductivity_W_per_m_K": 0.6}, "structure": {"cell": {"a": 5.671, "c": 9.123}, "sites": [["Ag", "3a", 0, 0, 0], ["Cu", "9e", 0.5, 0, 0], ["O", "6c", 0, 0, 0.2457]], "relaxed_in": "r²SCAN", "starting_structure": "a calculated one from the Open Quantum Materials Database"}, "ground_state": {"method": "r²SCAN", "program": "dft", "energy_above_hull_meV_per_atom": 77, "magnetic_order": "none"}, "notes_on_the_results": {"notes": ["The remaining notes are on the crystal's structure and ground state.", "The crystal's relaxation moved far from the starting structure."]}, "run_times": {"this_property": ["r²SCAN relaxation in a fixed cell for the elastic constants, 4 runs (6 atoms, 9×9×9 k-mesh, 3 steps): 11 to 19 s each on 16 vCPUs (AMD EPYC), summing to 56 s."]}}